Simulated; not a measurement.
{"series": "H beside Al on the In site of amorphous In₃GaZn₂O₈ in a stack of amorphous Al₂O₃ on amorphous In₃GaZn₂O₈, by its depth at interface 1, amorphous In₃GaZn₂O₈ under amorphous Al₂O₃", "what_changes": "its depth, and with it the local bonds and strain, which differ from site to site", "about": "These values are gathered from the members' own records, and the series may have further members that aren't given here. A pair of members is compared in the methods that have both. The methods disagree on it if two put it in opposite orders, each by more than any stated margin, and it's otherwise too close to tell if one is within that margin. Signs are counted likewise. A percentage is null where the mean size is within the margin. Agreement between methods doesn't show that they're right.", "quantities": [{"quantity": "the binding energy against the free atoms or radicals, in eV, with the Fermi level at mid-gap in amorphous In₃GaZn₂O₈", "methods_and_checks": ["Plane-wave PAW DFT, with waves that fade out about a cutoff of 510 eV and end at 561, the one k-point (¼, ¼, ¼) and 0.01 eV of Gaussian smearing. The meta-GGA r²SCAN and the screened hybrid HSE06 each relaxed all the atoms, at a fixed lattice. The learned potential PET-MAD proposed the forms. Each defect is in its lowest held charge, and a group such as OH is whole unless a note says otherwise. A layer's band edges are calculated apart, in the same functional on a k-mesh, and lined up by the potential at its inner atoms. They are the bulk material's, and lack a thin layer's confinement, though a monolayer's are those of the lone sheet. A crystal's have r²SCAN's shift from spin–orbit coupling, which nothing else has, and a glass's lie in the tails of its bands. Against 10 measured activation energies of H₂'s reaction with dangling bonds and of the H's loss, with zero-point terms, HSE06 was 0.35 eV off on average (16% of their size). That missed our marks, but beat predicting no change between like cases. The others' mean misses were: HISS 0.36 eV (17%), r²SCAN 0.39 eV (18%). At the Si and Ge of a channel, its barriers counted from H₂ in the gas were on average 0.33 eV too low (21%), and its energies to free an H atom 0.48 eV too high (18%). Some of the measured barriers count from H₂ dissolved in the oxide, which could move that first error by 0.1 eV (6%) either way. Those are all in Si, SiGe, SiC or SiO₂, and no other material's, passivant's or step's energy was checked. r²SCAN's anharmonic X–H stretches were on average 2.6% from 12 measured ones, some of them on free surfaces. That failed our check, as it did no better between like cases than predicting no change. Against 10 measured levels of dangling bonds at Si and SiC under SiO₂, HSE06 was 0.58 eV off on average (28% of the gap). That failed our check, as it did no better between like cases than predicting no change. On Si its +1/0 levels were on average 0.31 eV too low (28%), and its 0/−1 levels 0.13 eV too high (12%). On SiC those of a C adatom over a second-layer C, which may not be the measured centre, were 2.01 eV too high (62%). Against 46 measured levels of main-group defects in bulk crystals, placed in the middle of such stacks' channels, HSE06 gave a value for 43, and was 0.13 eV off on average (7% of the gap). That missed our marks, but beat predicting no change between like cases. Against 24 measured levels of transition metals placed likewise, HSE06 was 0.18 eV off on average (13% of the gap). That passed our check. Against 9 measured levels in insulators, which are less surely assigned, HSE06 gave a value for 7, and was 0.54 eV off on average (8% of the insulator's calculated gap), mostly too low. That missed our marks, but beat predicting no change between like cases. Against 36 measured valence offsets at insulators, HSE06 was 0.73 eV off on average (36% of their size), mostly too low. That missed our marks, but beat predicting no change between like cases. HSE06's isotropic hyperfine couplings were a median of 22% from 9 measured ones. That missed our marks, but beat predicting no change between like cases."], "members": [{"member": "at a depth of -0.1 Å (In14, which was bonded to five O)", "note": "At mid-gap HSE06 has the charge 0 when bare, and +1 with the passivant. Bare: In HSE06's charge +2 the stack's own anions have bonded to each other (O84–O138), which takes two holes. A level that makes such a bond may be the stack's own, and the search reaches it beside only some defects. With the passivant: In HSE06 these atoms have left their sites in the clean stack, by up to 2.6 Å: in charge +1, Zn59. The energies and levels of such a charge include that rearrangement. With the passivant: In HSE06's charge +1 the stack has rebonded well beyond the defect, and an atom over 5 Å away has moved by over 1 Å. Its energy and levels include that rearrangement. With the passivant: In HSE06's charge +3 the stack's own anions have bonded to each other (O84–O138), which takes two holes. A level that makes such a bond may be the stack's own, and the search reaches it beside only some defects.", "HSE06": 4.39, "HISS": 4.64, "r²SCAN": 4.12}, {"member": "at a depth of 2.3 Å (In3, which was bonded to five O)", "note": "At mid-gap HSE06 has the charge 0 when bare, and +1 with the passivant. Bare: In charge +2 the atoms ended in different forms in HSE06 and r²SCAN, so part of their difference is one of structure. Bare: In HSE06's charge +2 the stack's own anions have bonded to each other (O138–O266), which takes two holes. A level that makes such a bond may be the stack's own, and the search reaches it beside only some defects. With the passivant: In charge 0 the atoms ended in different forms in HSE06 and r²SCAN, so part of their difference is one of structure.", "HSE06": 4.9, "HISS": 5.07, "r²SCAN": 4.5}, {"member": "at a depth of 6.6 Å (In29, which was bonded to six O)", "note": "At mid-gap HSE06 has the charge 0 when bare, and +1 with the passivant. With the passivant: In HSE06 these atoms have left their sites in the clean stack, by up to 1.7 Å: in charge +3, O64. The energies and levels of such a charge include that rearrangement. With the passivant: In HSE06's charge +3 the stack's own anions have bonded to each other (O64–O263), which takes two holes. A level that makes such a bond may be the stack's own, and the search reaches it beside only some defects.", "HSE06": 4.42, "HISS": 4.51, "r²SCAN": 4.12}], "agreement": {"margin": 0.05, "all methods": {"on_each_member's_sign": {"agree": 3, "disagree": 0}, "on_each_pair's_order": {"agree": 2, "disagree": 0, "too_close_to_tell": 1}}, "HISS against HSE06": {"on_each_member's_sign": {"agree": 3, "disagree": 0}, "on_each_pair's_order": {"agree": 2, "disagree": 0, "too_close_to_tell": 1}, "mean_difference": 0.17, "mean_absolute_difference_as_percent_of_the_mean_size": 3.7, "mean_absolute_difference_in_changes_between_members_as_percent_of_their_mean_size": 31.4}, "r²SCAN against HSE06": {"on_each_member's_sign": {"agree": 3, "disagree": 0}, "on_each_pair's_order": {"agree": 2, "disagree": 0, "too_close_to_tell": 1}, "mean_difference": -0.323, "mean_absolute_difference_as_percent_of_the_mean_size": 7.1, "mean_absolute_difference_in_changes_between_members_as_percent_of_their_mean_size": 25.5}}}, {"quantity": "the energy that passivation takes up, in eV, with atoms exchanged with their elements and the Fermi level at mid-gap in amorphous In₃GaZn₂O₈", "methods_and_checks": ["Plane-wave PAW DFT, with waves that fade out about a cutoff of 510 eV and end at 561, the one k-point (¼, ¼, ¼) and 0.01 eV of Gaussian smearing. The meta-GGA r²SCAN and the screened hybrid HSE06 each relaxed all the atoms, at a fixed lattice. The learned potential PET-MAD proposed the forms. Each defect is in its lowest held charge, and a group such as OH is whole unless a note says otherwise. A layer's band edges are calculated apart, in the same functional on a k-mesh, and lined up by the potential at its inner atoms. They are the bulk material's, and lack a thin layer's confinement, though a monolayer's are those of the lone sheet. A crystal's have r²SCAN's shift from spin–orbit coupling, which nothing else has, and a glass's lie in the tails of its bands. Against 10 measured activation energies of H₂'s reaction with dangling bonds and of the H's loss, with zero-point terms, HSE06 was 0.35 eV off on average (16% of their size). That missed our marks, but beat predicting no change between like cases. The others' mean misses were: HISS 0.36 eV (17%), r²SCAN 0.39 eV (18%). At the Si and Ge of a channel, its barriers counted from H₂ in the gas were on average 0.33 eV too low (21%), and its energies to free an H atom 0.48 eV too high (18%). Some of the measured barriers count from H₂ dissolved in the oxide, which could move that first error by 0.1 eV (6%) either way. Those are all in Si, SiGe, SiC or SiO₂, and no other material's, passivant's or step's energy was checked. r²SCAN's anharmonic X–H stretches were on average 2.6% from 12 measured ones, some of them on free surfaces. That failed our check, as it did no better between like cases than predicting no change. Against 10 measured levels of dangling bonds at Si and SiC under SiO₂, HSE06 was 0.58 eV off on average (28% of the gap). That failed our check, as it did no better between like cases than predicting no change. On Si its +1/0 levels were on average 0.31 eV too low (28%), and its 0/−1 levels 0.13 eV too high (12%). On SiC those of a C adatom over a second-layer C, which may not be the measured centre, were 2.01 eV too high (62%). Against 46 measured levels of main-group defects in bulk crystals, placed in the middle of such stacks' channels, HSE06 gave a value for 43, and was 0.13 eV off on average (7% of the gap). That missed our marks, but beat predicting no change between like cases. Against 24 measured levels of transition metals placed likewise, HSE06 was 0.18 eV off on average (13% of the gap). That passed our check. Against 9 measured levels in insulators, which are less surely assigned, HSE06 gave a value for 7, and was 0.54 eV off on average (8% of the insulator's calculated gap), mostly too low. That missed our marks, but beat predicting no change between like cases. Against 36 measured valence offsets at insulators, HSE06 was 0.73 eV off on average (36% of their size), mostly too low. That missed our marks, but beat predicting no change between like cases. HSE06's isotropic hyperfine couplings were a median of 22% from 9 measured ones. That missed our marks, but beat predicting no change between like cases."], "members": [{"member": "at a depth of -0.1 Å (In14, which was bonded to five O)", "note": "At mid-gap HSE06 has the charge 0 when bare, and +1 with the passivant. Bare: In HSE06's charge +2 the stack's own anions have bonded to each other (O84–O138), which takes two holes. A level that makes such a bond may be the stack's own, and the search reaches it beside only some defects. With the passivant: In HSE06 these atoms have left their sites in the clean stack, by up to 2.6 Å: in charge +1, Zn59. The energies and levels of such a charge include that rearrangement. With the passivant: In HSE06's charge +1 the stack has rebonded well beyond the defect, and an atom over 5 Å away has moved by over 1 Å. Its energy and levels include that rearrangement. With the passivant: In HSE06's charge +3 the stack's own anions have bonded to each other (O84–O138), which takes two holes. A level that makes such a bond may be the stack's own, and the search reaches it beside only some defects."}, {"member": "at a depth of 2.3 Å (In3, which was bonded to five O)", "note": "At mid-gap HSE06 has the charge 0 when bare, and +1 with the passivant. Bare: In charge +2 the atoms ended in different forms in HSE06 and r²SCAN, so part of their difference is one of structure. Bare: In HSE06's charge +2 the stack's own anions have bonded to each other (O138–O266), which takes two holes. A level that makes such a bond may be the stack's own, and the search reaches it beside only some defects. With the passivant: In charge 0 the atoms ended in different forms in HSE06 and r²SCAN, so part of their difference is one of structure.", "HSE06": -2.63, "HISS": -2.81, "r²SCAN": -2.16}, {"member": "at a depth of 6.6 Å (In29, which was bonded to six O)", "note": "At mid-gap HSE06 has the charge 0 when bare, and +1 with the passivant. With the passivant: In HSE06 these atoms have left their sites in the clean stack, by up to 1.7 Å: in charge +3, O64. The energies and levels of such a charge include that rearrangement. With the passivant: In HSE06's charge +3 the stack's own anions have bonded to each other (O64–O263), which takes two holes. A level that makes such a bond may be the stack's own, and the search reaches it beside only some defects.", "HSE06": -2.15, "HISS": -2.25, "r²SCAN": -1.79}]}, {"quantity": "the level +3/+1 with the passivant, in eV over the valence edge of amorphous In₃GaZn₂O₈", "methods_and_checks": ["Plane-wave PAW DFT, with waves that fade out about a cutoff of 510 eV and end at 561, the one k-point (¼, ¼, ¼) and 0.01 eV of Gaussian smearing. The meta-GGA r²SCAN and the screened hybrid HSE06 each relaxed all the atoms, at a fixed lattice. The learned potential PET-MAD proposed the forms. Each defect is in its lowest held charge, and a group such as OH is whole unless a note says otherwise. A layer's band edges are calculated apart, in the same functional on a k-mesh, and lined up by the potential at its inner atoms. They are the bulk material's, and lack a thin layer's confinement, though a monolayer's are those of the lone sheet. A crystal's have r²SCAN's shift from spin–orbit coupling, which nothing else has, and a glass's lie in the tails of its bands. Against 10 measured activation energies of H₂'s reaction with dangling bonds and of the H's loss, with zero-point terms, HSE06 was 0.35 eV off on average (16% of their size). That missed our marks, but beat predicting no change between like cases. The others' mean misses were: HISS 0.36 eV (17%), r²SCAN 0.39 eV (18%). At the Si and Ge of a channel, its barriers counted from H₂ in the gas were on average 0.33 eV too low (21%), and its energies to free an H atom 0.48 eV too high (18%). Some of the measured barriers count from H₂ dissolved in the oxide, which could move that first error by 0.1 eV (6%) either way. Those are all in Si, SiGe, SiC or SiO₂, and no other material's, passivant's or step's energy was checked. r²SCAN's anharmonic X–H stretches were on average 2.6% from 12 measured ones, some of them on free surfaces. That failed our check, as it did no better between like cases than predicting no change. Against 10 measured levels of dangling bonds at Si and SiC under SiO₂, HSE06 was 0.58 eV off on average (28% of the gap). That failed our check, as it did no better between like cases than predicting no change. On Si its +1/0 levels were on average 0.31 eV too low (28%), and its 0/−1 levels 0.13 eV too high (12%). On SiC those of a C adatom over a second-layer C, which may not be the measured centre, were 2.01 eV too high (62%). Against 46 measured levels of main-group defects in bulk crystals, placed in the middle of such stacks' channels, HSE06 gave a value for 43, and was 0.13 eV off on average (7% of the gap). That missed our marks, but beat predicting no change between like cases. Against 24 measured levels of transition metals placed likewise, HSE06 was 0.18 eV off on average (13% of the gap). That passed our check. Against 9 measured levels in insulators, which are less surely assigned, HSE06 gave a value for 7, and was 0.54 eV off on average (8% of the insulator's calculated gap), mostly too low. That missed our marks, but beat predicting no change between like cases. Against 36 measured valence offsets at insulators, HSE06 was 0.73 eV off on average (36% of their size), mostly too low. That missed our marks, but beat predicting no change between like cases. HSE06's isotropic hyperfine couplings were a median of 22% from 9 measured ones. That missed our marks, but beat predicting no change between like cases."], "members": [{"member": "at a depth of -0.1 Å (In14, which was bonded to five O)", "note": "Bare: In HSE06's charge +2 the stack's own anions have bonded to each other (O84–O138), which takes two holes. A level that makes such a bond may be the stack's own, and the search reaches it beside only some defects. With the passivant: In HSE06 these atoms have left their sites in the clean stack, by up to 2.6 Å: in charge +1, Zn59. The energies and levels of such a charge include that rearrangement. With the passivant: In HSE06's charge +1 the stack has rebonded well beyond the defect, and an atom over 5 Å away has moved by over 1 Å. Its energy and levels include that rearrangement. With the passivant: In HSE06's charge +3 the stack's own anions have bonded to each other (O84–O138), which takes two holes. A level that makes such a bond may be the stack's own, and the search reaches it beside only some defects.", "HSE06": 0.61, "HISS": 1.05, "TASK": -0.76, "r²SCAN": -0.41}, {"member": "at a depth of 6.6 Å (In29, which was bonded to six O)", "note": "With the passivant: In HSE06 these atoms have left their sites in the clean stack, by up to 1.7 Å: in charge +3, O64. The energies and levels of such a charge include that rearrangement. With the passivant: In HSE06's charge +3 the stack's own anions have bonded to each other (O64–O263), which takes two holes. A level that makes such a bond may be the stack's own, and the search reaches it beside only some defects.", "HSE06": 0.67, "HISS": 1.22, "TASK": -0.62, "r²SCAN": -0.34}], "agreement": {"margin": 0.05, "HISS against HSE06": {"on_each_member's_sign": {"agree": 2, "disagree": 0}, "on_each_pair's_order": {"agree": 1, "disagree": 0}, "mean_difference": 0.495, "mean_absolute_difference_as_percent_of_the_mean_size": 77.3, "mean_absolute_difference_in_changes_between_members_as_percent_of_their_mean_size": 183.3}, "TASK against HSE06": {"on_each_member's_sign": {"agree": 0, "disagree": 2}, "on_each_pair's_order": {"agree": 1, "disagree": 0}, "mean_difference": -1.33, "mean_absolute_difference_as_percent_of_the_mean_size": 207.8, "mean_absolute_difference_in_changes_between_members_as_percent_of_their_mean_size": 133.3}, "r²SCAN against HSE06": {"on_each_member's_sign": {"agree": 0, "disagree": 2}, "on_each_pair's_order": {"agree": 1, "disagree": 0}, "mean_difference": -1.02, "mean_absolute_difference_as_percent_of_the_mean_size": 158.6, "mean_absolute_difference_in_changes_between_members_as_percent_of_their_mean_size": 16.7}}}, {"quantity": "the level +1/−1 with the passivant, in eV over the valence edge of amorphous In₃GaZn₂O₈", "methods_and_checks": ["Plane-wave PAW DFT, with waves that fade out about a cutoff of 510 eV and end at 561, the one k-point (¼, ¼, ¼) and 0.01 eV of Gaussian smearing. The meta-GGA r²SCAN and the screened hybrid HSE06 each relaxed all the atoms, at a fixed lattice. The learned potential PET-MAD proposed the forms. Each defect is in its lowest held charge, and a group such as OH is whole unless a note says otherwise. A layer's band edges are calculated apart, in the same functional on a k-mesh, and lined up by the potential at its inner atoms. They are the bulk material's, and lack a thin layer's confinement, though a monolayer's are those of the lone sheet. A crystal's have r²SCAN's shift from spin–orbit coupling, which nothing else has, and a glass's lie in the tails of its bands. Against 10 measured activation energies of H₂'s reaction with dangling bonds and of the H's loss, with zero-point terms, HSE06 was 0.35 eV off on average (16% of their size). That missed our marks, but beat predicting no change between like cases. The others' mean misses were: HISS 0.36 eV (17%), r²SCAN 0.39 eV (18%). At the Si and Ge of a channel, its barriers counted from H₂ in the gas were on average 0.33 eV too low (21%), and its energies to free an H atom 0.48 eV too high (18%). Some of the measured barriers count from H₂ dissolved in the oxide, which could move that first error by 0.1 eV (6%) either way. Those are all in Si, SiGe, SiC or SiO₂, and no other material's, passivant's or step's energy was checked. r²SCAN's anharmonic X–H stretches were on average 2.6% from 12 measured ones, some of them on free surfaces. That failed our check, as it did no better between like cases than predicting no change. Against 10 measured levels of dangling bonds at Si and SiC under SiO₂, HSE06 was 0.58 eV off on average (28% of the gap). That failed our check, as it did no better between like cases than predicting no change. On Si its +1/0 levels were on average 0.31 eV too low (28%), and its 0/−1 levels 0.13 eV too high (12%). On SiC those of a C adatom over a second-layer C, which may not be the measured centre, were 2.01 eV too high (62%). Against 46 measured levels of main-group defects in bulk crystals, placed in the middle of such stacks' channels, HSE06 gave a value for 43, and was 0.13 eV off on average (7% of the gap). That missed our marks, but beat predicting no change between like cases. Against 24 measured levels of transition metals placed likewise, HSE06 was 0.18 eV off on average (13% of the gap). That passed our check. Against 9 measured levels in insulators, which are less surely assigned, HSE06 gave a value for 7, and was 0.54 eV off on average (8% of the insulator's calculated gap), mostly too low. That missed our marks, but beat predicting no change between like cases. Against 36 measured valence offsets at insulators, HSE06 was 0.73 eV off on average (36% of their size), mostly too low. That missed our marks, but beat predicting no change between like cases. HSE06's isotropic hyperfine couplings were a median of 22% from 9 measured ones. That missed our marks, but beat predicting no change between like cases."], "members": [{"member": "at a depth of -0.1 Å (In14, which was bonded to five O)", "note": "Bare: In HSE06's charge +2 the stack's own anions have bonded to each other (O84–O138), which takes two holes. A level that makes such a bond may be the stack's own, and the search reaches it beside only some defects. With the passivant: In HSE06 these atoms have left their sites in the clean stack, by up to 2.6 Å: in charge +1, Zn59. The energies and levels of such a charge include that rearrangement. With the passivant: In HSE06's charge +1 the stack has rebonded well beyond the defect, and an atom over 5 Å away has moved by over 1 Å. Its energy and levels include that rearrangement. With the passivant: In HSE06's charge +3 the stack's own anions have bonded to each other (O84–O138), which takes two holes. A level that makes such a bond may be the stack's own, and the search reaches it beside only some defects."}, {"member": "at a depth of 2.3 Å (In3, which was bonded to five O)", "note": "Bare: In charge +2 the atoms ended in different forms in HSE06 and r²SCAN, so part of their difference is one of structure. Bare: In HSE06's charge +2 the stack's own anions have bonded to each other (O138–O266), which takes two holes. A level that makes such a bond may be the stack's own, and the search reaches it beside only some defects. With the passivant: In charge 0 the atoms ended in different forms in HSE06 and r²SCAN, so part of their difference is one of structure.", "HSE06": 3.16, "HISS": 3.86, "TASK": 2.42, "r²SCAN": 2.22}]}]}